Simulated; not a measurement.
{"formula": "MgZn2O3", "space_group": "Imm2", "property": "Seebeck coefficient against doping and temperature", "of": {"carriers": "electrons"}, "method": {"name": "Boltzmann equation at a constant relaxation time, on r²SCAN's bands with spin–orbit coupling", "program": "The DFT code and BoltzTraP2 26.3.1"}, "notes": ["BoltzTraP2 interpolated the bands from 327 k-points that symmetry leaves distinct, and misses further points near the edges by about 1 meV.", "Each mass is that of one parabolic band with as many electrons and the same conductivity or Seebeck coefficient.", "The values without an axis are for grains of all orientations side by side.", "While one sign of carrier conducts, the coefficient depends on how the relaxation time changes with energy, and not on its length. The second set of values has scattering in proportion to the density of states, which in doped crystals missed measurements by more, nearly always falling short, and sometimes had the wrong sign.", "The highest power factor is sought among the dopings of 10¹⁷ to 10²¹ per cm³ that give the coefficient the carriers' own sign, and leave the Fermi level within 0.5 eV of the gap.", "Doping only moves the Fermi level in the static crystal's bands, which is crude at 10²¹ per cm³. Phonon drag and polarons are left out, and whether the crystal can be so doped or so heated isn't calculated.", "The remaining notes are on the crystal's structure and ground state.", "The gap of an oxide of Zn, Cd, In or tetravalent Sn in r²SCAN is often half the real one."], "caution": "Some of these results are doubtful; see the notes after them.", "structure": {"cell": {"a": 3.231, "b": 9.662, "c": 4.536}, "sites": [["Mg", "2a", 0, 0, 0], ["Zn", "4d", 0, 0.3333, 0.9961], ["O", "2b", 0, 0.5, 0.7443], ["O", "4d", 0, 0.1656, 0.7481]], "relaxed_in": "r²SCAN", "starting_structure": "a calculated one from the Alexandria database"}, "values": {"net_doping_per_cm3": [1e+18, 1e+19, 1e+20, 1e+21], "seebeck_coefficient_microvolt_per_K": {"300 K": [-326, -146, -40, null], "600 K": [-417, -226, -78, null], "900 K": [-472, -277, -112, null]}, "seebeck_coefficient_with_scattering_by_density_of_states_microvolt_per_K": {"300 K": [-276, -107, -21, null], "600 K": [-365, -178, -45, null], "900 K": [-418, -225, -69, null]}, "seebeck_coefficient_by_axis_microvolt_per_K": {"a": {"300 K": [-326, -146, -40, null], "600 K": [-417, -225, -78, null], "900 K": [-471, -277, -111, null]}, "b": {"300 K": [-326, -146, -40, null], "600 K": [-417, -226, -78, null], "900 K": [-472, -278, -112, null]}, "c": {"300 K": [-326, -146, -40, null], "600 K": [-417, -226, -78, null], "900 K": [-472, -278, -112, null]}}, "conductivity_over_relaxation_time_1e18_per_ohm_m_s": {"300 K": [0.1, 0.99, 8.7, null], "600 K": [0.096, 0.95, 8.6, null], "900 K": [0.092, 0.91, 8.4, null]}, "conductivity_over_relaxation_time_by_axis_1e18_per_ohm_m_s": {"a": {"300 K": [0.1, 1.0, 8.9, null], "600 K": [0.099, 0.98, 8.8, null], "900 K": [0.095, 0.94, 8.6, null]}, "b": {"300 K": [0.099, 0.97, 8.6, null], "600 K": [0.095, 0.93, 8.4, null], "900 K": [0.091, 0.9, 8.2, null]}, "c": {"300 K": [0.1, 0.98, 8.6, null], "600 K": [0.095, 0.94, 8.5, null], "900 K": [0.091, 0.9, 8.3, null]}}, "fermi_level_above_the_conduction_band_bottom_eV": {"300 K": [-0.03, 0.05, 0.27, null], "600 K": [-0.12, 0.01, 0.26, null], "900 K": [-0.23, -0.04, 0.24, null]}, "conductivity_mass_in_electron_masses": {"300 K": [0.28, 0.28, 0.32, null], "600 K": [0.29, 0.3, 0.33, null], "900 K": [0.31, 0.31, 0.34, null]}, "seebeck_mass_in_electron_masses": {"300 K": [0.27, 0.27, 0.29, null], "600 K": [0.28, 0.28, 0.29, null], "900 K": [0.28, 0.28, 0.3, null]}, "highest_power_factor_over_relaxation_time_1e10_W_per_m_K2_s": {"300 K": 2.1, "600 K": 5.9, "900 K": 11}, "doping_at_that_power_factor_per_cm3": {"300 K": 1e+19, "600 K": 4e+19, "900 K": 7e+19}, "seebeck_coefficient_at_that_power_factor_microvolt_per_K": {"300 K": -133, "600 K": -132, "900 K": -132}, "gap_of_these_bands_eV": 1.98}, "ground_state": {"method": "r²SCAN", "program": "dft", "energy_above_hull_meV_per_atom": 47, "magnetic_order": "none"}, "notes_on_the_results": {"notes": ["The bands have a gap of 1.98 eV, against a gap of 1.99 eV without spin–orbit coupling.", "Within 0.3 eV of their bottom, the conduction bands have minima at Γ (one valley).", "A null Seebeck coefficient at one doping is where the Fermi level would lie over 0.5 eV beyond the gap, which wasn't calculated."], "on_the_method": {"known_error": "In our only tests with gaps over 1 eV in r²SCAN, on three oxides and TiCoSb, whose gaps reach 2.2 eV, it fell short of all 14 measured coefficients, typically by a third."}}, "run_times": {"this_property": ["r²SCAN+SOC single point with band energies, 3 runs (6 atoms, 128 k-points): from 8 s (bands at 98 k-points) to 15 s (bands at 176 k-points) on 16 vCPUs (AMD EPYC), summing to 31 s.", "BoltzTraP2, band interpolation and Boltzmann transport (6 atoms, 12 bands, 327 irreducible k-points): 11 s on 4 vCPUs (Intel Xeon).", "BoltzTraP2, band interpolation and search for valleys (6 atoms, 12 bands, 327 irreducible k-points): 9 s on 4 vCPUs (Intel Xeon).", "Together these used 9.6 vCPU-minutes."]}}